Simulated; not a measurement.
{"formula": "Fr2LiAmBr6", "space_group": "Fm-3m", "property": "magnetic ground state among collinear orders", "method": {"name": "r²SCAN+rVV10", "program": "dft", "known_error": "On compounds of Ce, Yb and the actinides in our tests, it told rightly whether a magnet has a net moment or is an antiferromagnet in 29 of 41, and gave moments to 30 of 43 that have no magnetic order."}, "notes": ["The moments are spins alone, and a site's is that within a sphere whose radius is about 0.4 of its atom's shortest bond.", "The values with spin–orbit coupling rest on a further run, with no atom moved and the spins started along c. All the others leave it out.", "Nearly all the compounds of Am and Fr from which the hull is built are copies of like elements' compounds, so a missing competing phase is likelier than usual.", "A partly filled 5f shell has several states in r²SCAN, and a calculation can end in one that is up to 0.1 eV per atom above the lowest, with another gap and another ranking of the magnetic orders. In our tests against measurement, r²SCAN bound trivalent americium too weakly, by about 0.8 eV for each Am atom, and tetravalent by 0.4. So it can make americium divalent where it really isn't.", "The moments on americium are the spins alone, without the orbital moment. In trivalent americium, the usual kind, the orbital moment cancels the spin, so americium may really have no moment.", "r²SCAN puts the filled 5f levels of americium too high and the empty ones too low, so the real gap may be much wider than r²SCAN's, as it was by 1.5 to 2 eV in our tests of three dioxides."], "caution": "Some of these results are doubtful; see the notes after them.", "values": {"magnetic_order": "ferromagnetic", "kind_of_order_is_decided_in_this_method": false, "net_moment_μB_per_formula_unit": 6.0, "magnetisation_T": 0.2, "site_moments_μB": {"Am": 5.83}, "with_spin_orbit": {"sizes_of_spin_moments_μB": {"Am": 5.64}, "net_spin_moment_μB_per_formula_unit": 5.84}, "without_it_on_the_same_k_points": {"sizes_of_spin_moments_μB": {"Am": 5.83}, "net_spin_moment_μB_per_formula_unit": 6.0}, "list_of_orders_from_another_structure_or_filling": [{"order": "spins opposed in all of the Am–Am pairs at 7.83 Å", "energy_meV_per_magnetic_atom": -140}, {"order": "spins opposed in 1/3 of the Am–Am pairs at 7.83 Å", "energy_meV_per_magnetic_atom": -126}, {"order": "parallel spins", "energy_meV_per_magnetic_atom": 0}]}, "structure": {"cell": {"a": 11.124}, "sites": [["Fr", "8c", 0.25, 0.25, 0.25], ["Li", "4a", 0, 0, 0], ["Am", "4b", 0.5, 0.5, 0.5], ["Br", "24e", 0.2444, 0, 0]], "relaxed_in": "r²SCAN+rVV10", "starting_structure": "a guess, made by putting other elements into another crystal's structure, with its cell estimated from like compounds, by learned potentials and a fit to DFT's volumes"}, "ground_state": {"method": "r²SCAN+rVV10", "program": "dft", "energy_above_hull_meV_per_atom": 0}, "notes_on_the_results": {"notes": ["Opposed spins lay about as low or lower in the rougher runs, and that order may not have been relaxed in the structure by which parallel spins then gained, so the kind of order isn't decided.", "By their coarse meshes of k-points, the list's energies can be several meV off.", "The runs in the list of orders had another structure, spin state or filling of the orbitals than the ground state, so their energies don't measure the coupling of its spins.", "This is the lowest state found from ten collinear starts. The list's distances and energies, per Am, are from rougher runs with fewer k-points, on one structure close to the final one. With the two compared states relaxed and with the full k-points, the best other state (spins opposed in 1/3 of the pairs at 7.83 Å) lies 1.8 meV per Am higher. In the list, the state at 0 is a metal.", "Parallel spins gain 184 meV per Am on leaving the crystal's symmetry, under which the electrons share a degenerate level's orbitals equally. That comes from filling some of those orbitals rather than others, together with the distortion, and mostly from the filling if the atoms hardly move.", "Spin–orbit coupling, which the search of orders leaves out, splits an f shell's levels by itself, so the real crystal may gain nothing by distorting.", "A distortion to a lower symmetry strains the crystal by up to 0.9% and shifts atoms by up to 0.02 Å, which is averaged out in the structure that is given."]}}